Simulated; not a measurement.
{"property": "migration barrier of a dopant or an impurity", "host": "La2O3", "host_structure": "hexagonal", "guest": "Ga", "defect": "interstitial Ga", "charge": 3, "unpaired_electrons": 0, "choice_of_charge": "A rough first look in r²SCAN tried the charges +3 and +1. This one was taken as the lowest of those over part of the gap. It needn't be the stable one at a given Fermi level.", "definition": "The highest point of the lowest path that was found on which the guest can travel without end in at least one direction, counted from the defect's lowest form (a form is a relaxed local minimum), at a fixed charge and spin. As for diffusion in equilibrium, the path needn't pass through that form, though a guest that starts there has to get out of it first. The guest may take a host atom's site while that atom stays beside it (within 3.3 Å for the lowest form, unless the path has a lower one, and about 4.7 Å on the way, or 0.3 Å more in the larger cell). It leaves out the energy to form the defect, and any trapping at others.", "method": "Plane-wave PAW DFT in our DFT code, on the host's r²SCAN lattice, with the supercell fixed and all atoms free. Forms were relaxed from many starts and joined by climbing-image elastic bands, in r²SCAN at 420 eV, in 90 sites with one mean-value k-point. The search then went on from its low forms and hops in 240 sites with the Γ point. In all it took 131 relaxations and 76 bands in r²SCAN. r²SCAN's barrier is from single points on the deciding structures, at 520 eV with one mean-value k-point. HSE06's adds to each of those the change from r²SCAN to HSE06 in the 90-site cell, where both relaxed the forms and the bands. HSE06 had no search of its own. The barrier has no spin polarisation. Single points at 420 eV, with the searches' k-points, then tested the lowest form and the highest saddle against r²SCAN's triplet and, if that lay under 2.5 eV above, against a start with opposite spins. Warnings about magnetism can come from those. A charged cell has a uniform background, and no correction, which would nearly cancel in a barrier. There is no zero-point, thermal, spin–orbit or added dispersion term.", "known_errors": "Against measured barriers of interstitials, r²SCAN missed 13 in covalent semiconductors, mostly silicon, by 0.11 eV on average (at worst 0.75 too low); 5 of H, Li and He in TiO₂, SnO₂ and In₂O₃ by 0.42 eV on average (at worst 1.15 too low); and 10 loosely measured ones, most in nitrides, by 0.43 eV on average (at worst 1.15 too low). HSE06 did about as well. None was of a halogen or in HfO₂, ZrO₂ or Al₂O₃, and a measured barrier can include trapping or be along a harder direction. The search can miss a lower form or path. A second one, with other random starts and twice the effort, moved 3 of 97 barriers by over 0.1 eV. VASP, on the same structures, came within 0.02 eV of 18 r²SCAN barriers of closed-shell defects in hosts with a gap, on average, and 0.11 at worst.", "doubts": ["Some of these results are doubtful; see the notes after them."], "migration_barrier_eV": {"r2SCAN": 0.87, "HSE06": 0.98}, "r2SCAN_barrier_is_for_travel": "within the (0 0 1) plane", "directions": {"about": "These are r²SCAN's as relaxed, and those by extent count from form A. Directions and planes are in the conventional cell, and stand for their equivalents, which together may span more dimensions than one path does. All but the lowest had a lighter search, and so are upper bounds.", "r2SCAN_barriers_by_extent_of_travel_eV": {"within the (0 0 1) plane": 0.88, "in all three dimensions": 2.49}}, "path": {"about": "Structures and energies here are r²SCAN's as relaxed, before the final single points, and energies count from form A. A letter stands for all of a form's copies by symmetry, and a hop may be taken either way. Up to five of the lowest forms are listed, with those on the path. Other atoms than those named may lie well off their sites.", "forms": {"A": {"r2SCAN_energy_eV": 0.0, "is": "Ga 0.9 Å from a site of O, with a displaced O atom 1.8 Å from it. Nearest to the guest are 4 O at 1.79 to 1.87 Å."}, "B": {"r2SCAN_energy_eV": 0.08, "is": "Ga between the sites. Nearest to the guest are 4 O at 1.85 to 1.87 Å."}, "C": {"r2SCAN_energy_eV": 0.31, "is": "Ga between the sites. Nearest to the guest are 4 O at 1.85 to 1.86 Å."}, "D": {"r2SCAN_energy_eV": 0.49, "is": "Ga between the sites. Nearest to the guest are 4 O at 1.87 to 1.88 Å."}, "E": {"r2SCAN_energy_eV": 1.0, "is": "Ga between the sites. Nearest to the guest are 4 O at 1.82 to 1.86 Å."}}, "hops": [{"hop": 1, "between": ["B", "A"], "largest_moves": "Ga by 1.6 Å", "r2SCAN_energies_along_it_eV": [0.08, 0.2, 0.78, 0.88, 0.67, 0.1, 0.0], "is_the_highest": true}], "a_sequence_of_hops_that_repeats": [1, 1], "at_the_highest_saddle": "Nearest to the guest are 3 O at 1.76 to 1.78 Å."}, "r2SCAN_as_relaxed_by_sites_in_the_supercell_eV": {"90": 1.01, "240": 0.88}, "structures": {"about": "The cells are the host's r²SCAN ones. The atoms are those within 4.5 Å of the guest, in Å from it, as r²SCAN relaxed them. The saddle needn't lie beside the lowest form.", "space_group": "P-3m1 (164)", "conventional_cell_ang": [[3.936, 0.0, 0.0], [-1.968, 3.408, 0.0], [0.0, 0.0, 6.124]], "supercell_ang": [[15.743, 0.0, 0.0], [-7.872, 13.634, 0.0], [0.0, 0.0, 18.372]], "lowest_form": ["Ga 0.00 0.00 0.00", "O 0.00 0.00 1.79", "O 0.00 1.72 -0.71", "O 1.49 -0.86 -0.71", "O -1.49 -0.86 -0.71", "La 0.00 0.00 -2.66", "La -2.15 -1.24 1.84", "La 0.00 2.48 1.84", "La 2.15 -1.24 1.83", "O 0.00 -2.33 -3.14", "O -2.02 1.17 -3.14", "O 2.02 1.16 -3.14", "O -3.90 -0.07 0.88", "O -1.89 3.41 0.87", "O -2.01 -3.34 0.88", "O 2.01 -3.34 0.88", "O 1.89 3.41 0.88", "O 3.90 -0.07 0.87", "O -2.21 1.28 3.14", "O 0.00 -2.55 3.14", "O 2.21 1.28 3.14", "La -3.87 0.01 -1.54", "La -1.93 -3.36 -1.54", "La -1.94 3.35 -1.54", "La 1.93 -3.36 -1.54", "La 1.94 3.35 -1.54", "La 3.88 0.01 -1.54"], "highest_saddle": ["Ga 0.00 0.00 0.00", "O 0.00 -0.68 -1.63", "O 1.56 0.08 0.85", "O -1.56 0.08 0.85", "La 0.00 -1.10 2.56", "O 0.00 -2.82 0.92", "La -2.27 0.33 -1.93", "La 2.27 0.33 -1.93", "O 1.99 2.40 -0.87", "O -1.99 2.40 -0.87", "O 0.00 1.40 3.20", "La 0.00 -3.18 -1.54", "La 1.96 2.53 1.61", "La -1.96 2.53 1.61", "O 0.00 1.72 -3.21", "O 0.00 3.60 0.91", "La 0.00 3.63 -1.54", "O 3.92 -0.80 -0.84", "O -3.92 -0.80 -0.84", "O -2.16 -2.07 -3.04", "O 2.16 -2.07 -3.04", "O 2.07 -2.08 3.15", "O -2.07 -2.08 3.15", "La 3.92 -0.89 1.59", "La -3.92 -0.89 1.59"]}, "notes_on_the_results": {"doubts": ["The lowest form's or the saddle's largest moves, in the smaller cell and then in HSE06, add up to over 0.8 Å, so HSE06's value is less sure."]}, "warnings_in_any_run_including_those_set_aside": {"cutoff_below_recommended": "The cutoff of 420 eV is below the recommended 500 eV.", "neb_end_point": "The last end point has a residual force of 0.642 eV/Å, so the barrier from this end point is underestimated.", "lost_moment": "An atom or the cell lost its initial magnetic moment."}, "run_times": ["a first look at one charge, with several r²SCAN relaxations side by side, in our DFT code (91 atoms): 171 s on 16 vCPUs (AMD EPYC).", "a stretch of the search, which is many r²SCAN relaxations and elastic bands, in our DFT code, 4 runs (91 to 241 atoms): 576 to 6,827 s each on 16 vCPUs (AMD EPYC).", "r²SCAN single point, in our DFT code, 2 runs (91 atoms): 33 to 40 s each on 16 vCPUs (AMD EPYC).", "r²SCAN single point, at the higher cutoff and on the finer mesh, in our DFT code, 3 runs (241 atoms): 128 to 149 s each on 16 vCPUs (AMD EPYC).", "relaxations in r²SCAN and then in HSE06, in our DFT code, 2 runs (91 atoms): 138 to 150 s each on 16 vCPUs (AMD EPYC).", "elastic bands in r²SCAN and then in HSE06, with their ends' relaxations, in our DFT code (91 atoms): 724 s on 16 vCPUs (AMD EPYC).", "HSE06 single point, in our DFT code (91 atoms): 82 s on 16 vCPUs (AMD EPYC).", "r²SCAN single points that test a closed shell against spin-polarised states, in our DFT code, 3 runs (91 to 241 atoms): 80 to 490 s each on 16 vCPUs (AMD EPYC)."]}